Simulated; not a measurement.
{"formula": "Mo3Cr3C", "space_group": "Fd-3m", "property": "magnetic moments under pressure", "method": {"name": "r²SCAN, from cells of slightly less and more volume with the shape and atoms relaxed, at 0 K", "program": "dft", "known_error": "In our tests of r²SCAN on three strongly magnetic metals, the net moment's fall with pressure was within 12% of the measured one in two of them, but three times too small in YFe₂, and in 29 crystals whose d ln m/d ln V was 1 or more, another meta-GGA found no magnetic order in half, and typically differed by a factor of two in the rest."}, "notes": ["r²SCAN can give V, Cr or Mn moments that are too large, or that the real metal lacks, and may then make it far too soft. In one test, on ten metals in which a third or more of the atoms were of those elements and had at least 1 μB, three bulk moduli were 24 to 43% below the measured ones, and the rest within 18%.", "The remaining notes are on the crystal's structure and ground state.", "r²SCAN puts the magnetic metals Cr, Fe and Co too low in energy beside many of their compounds, so one that has been made can seem unstable, most of all where that element is among its competing phases.", "r²SCAN can give a metal moments that are too large, or that the real one lacks, and can choose the wrong order."], "values": {"log_moment_slope_with_log_volume": 7.86, "hydrostatic_bulk_modulus_GPa": 222}, "structure": {"origin_choice": 2, "cell": {"a": 11.224}, "sites": [["Mo", "48f", 0.432, 0.125, 0.125], ["Cr", "16c", 0, 0, 0], ["Cr", "32e", 0.2074, 0.2074, 0.2074], ["C", "16d", 0.5, 0.5, 0.5]], "relaxed_in": "r²SCAN", "starting_structure": "a calculated one from the Alexandria database"}, "ground_state": {"method": "r²SCAN", "program": "dft", "energy_above_hull_meV_per_atom": 148, "magnetic_order": "ferrimagnetic"}, "notes_on_the_results": {"notes": ["With 2% less and more volume (steps of 0.02 in ln V), and the shape and atoms relaxed, in the same magnetic order, the pressure changes by +4.66 and −4.23 GPa, which is a bulk modulus of 222 GPa.", "The integral of the spin density's size, which is 0.69 μB per atom, changes by −16.79% when squeezed and by +14.67% when stretched, so d ln m/d ln V is 7.86. The net moment changes by −0.055 and +0.047 μB per formula unit."]}, "run_times": {"this_property": ["r²SCAN relaxation in a fixed cell, 3 runs (28 atoms, 7×7×7 k-mesh, spin-polarised): from 30 s (1 step) to 65 s (4 steps) on 16 vCPUs (AMD EPYC), summing to 2.5 min."]}}